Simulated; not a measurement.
{"formula": "Tl4CaU3O12", "space_group": "Im-3m", "property": "Bader charges", "method": {"name": "r²SCAN, with Bader's analysis of the density", "program": "our DFT code", "known_error": "In our tests on over 100 crystals, our DFT code's and VASP's mean charges of an element differed by 0.01 e in the median, and by about 0.3 e at most, in perchlorates, where our DFT code's match a calculation with all the electrons."}, "notes": ["A Bader charge is not an oxidation state: in a salt it's usually smaller, and in an alloy it also counts how the atoms share the space.", "Our own script averages the atoms' charges, and gives any maximum of the density on a bond between two like atoms of a non-metal or metalloid to those atoms.", "The values leave out spin–orbit coupling.", "The remaining notes are on the crystal's structure and ground state.", "Where empty 5f levels set the gap, that in r²SCAN can be far narrower than a hybrid functional's, and we haven't tested it against measurement.", "With spin–orbit coupling a gap in r²SCAN is usually too narrow, so it needn't be nearer the real one than the gap without."], "structure": {"cell": {"a": 8.67}, "sites": [["Tl", "8c", 0.25, 0.25, 0.25], ["Ca", "2a", 0, 0, 0], ["U", "6b", 0, 0.5, 0.5], ["O", "12d", 0.25, 0, 0.5], ["O", "12e", 0.2751, 0, 0]], "relaxed_in": "r²SCAN", "starting_structure": "a calculated one from the Alexandria database"}, "values": {"mean_charges_e": {"Tl": 0.77, "Ca": 1.65, "U": 2.99, "O": -1.14}, "mean_basin_volumes_Å3": {"Tl": 25.6, "Ca": 12.1, "U": 14.0, "O": 14.1}}, "ground_state": {"method": "r²SCAN", "program": "our DFT code", "energy_above_hull_meV_per_atom": 7, "magnetic_order": "none"}, "run_times": {"this_property": ["Our DFT code, r²SCAN single point with Bader charges (20 atoms, 5×5×5 k-mesh): 34 s on 4 vCPUs (Intel Xeon)."]}}